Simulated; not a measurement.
{"formula": "ScPd2Zn", "space_group": "I4/mmm", "property": "electric field gradients and quadrupole couplings", "method": {"name": "r²SCAN", "program": "our DFT code", "known_error": "In our tests on 74 crystals, 83 quadrupole couplings of various elements lay typically 10% from the measured ones, and within 25% four times in five, though small ones can be far off."}, "notes": ["The gradients are for atoms at rest. Vzz is the tensor's principal value of largest size. A coupling is the size of eQVzz/h, for the isotope's tabulated quadrupole moment Q (Stone, IAEA, INDC(NDS)-0833, 2021).", "The gradient at Pd is what is left of large parts that cancel. In our repeats of gradients over 0.3 × 10²¹ V/m² that passed our other checks, our DFT code's and VASP's sizes differed by over a quarter at 3 of 36 sites of Pd and 12 of 55 of Pt."], "caution": "Some of these results are doubtful; see the notes after them.", "values": {"sites": {"Sc": {"Vzz_1e21_V_per_m2": -1.04, "asymmetry": 0.0, "Vzz_axis": "along c", "isotope": "45Sc", "quadrupole_coupling_size_MHz": 5.52, "highest_NQR_line_MHz": 1.18}, "Pd": {"Vzz_1e21_V_per_m2": 3.19, "asymmetry": 0.0, "isotope": "105Pd", "quadrupole_coupling_size_MHz": 50.9, "highest_NQR_line_MHz": 15.3}, "Zn": {"Vzz_1e21_V_per_m2": -2.74, "asymmetry": 0.0, "isotope": "67Zn", "quadrupole_coupling_size_MHz": 8.08, "highest_NQR_line_MHz": 2.42}}}, "structure": {"cell": {"a": 4.116, "c": 7.365}, "sites": [["Sc", "2a", 0, 0, 0], ["Pd", "4d", 0, 0.5, 0.25], ["Zn", "2b", 0, 0, 0.5]], "relaxed_in": "r²SCAN", "starting_structure": "a calculated one from the Open Quantum Materials Database"}, "ground_state": {"method": "r²SCAN", "program": "our DFT code", "energy_above_hull_meV_per_atom": 0, "magnetic_order": "none"}, "notes_on_the_results": {"notes": ["At Pd and Zn, a coarser mesh of k-points may change the gradient by up to a quarter, or by 0.04 × 10²¹ V/m² where it is small."]}, "run_times": {"this_property": ["Our DFT code, r²SCAN single point with electric field gradients (4 atoms, 16,000 k-points): 20 s on 16 vCPUs (AMD EPYC).", "Our DFT code, r²SCAN single point with electric field gradients (4 atoms, 6,400 k-points): 24 s on 4 vCPUs (AMD EPYC).", "Together these used 6.9 vCPU-minutes."]}}